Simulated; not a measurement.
{"formula": "RbHgIrF6", "space_group": "P312", "property": "relaxed structure and formation energy", "method": {"name": "r²SCAN", "program": "dft", "known_error": "On oxides and halides in our tests, it missed measured formation enthalpies by 0.07 eV per atom and volumes by 1% on average. Its competing phases and elements may have used any of our builds. Put on one zero, their energies agreed within 0.13 meV per atom in nine of ten, but about one magnetic run in fifty ended in another state."}, "notes": ["A learned potential took the relaxation's first steps, and DFT finished it. No distortion of lower symmetry was looked for, except any that an order of spins or orbitals brings, so the crystal may be unstable against one.", "The values with spin–orbit coupling rest on a further run, with no atom moved. All the others leave it out.", "The hull is built from a list of measured and predicted phases of these elements, in the same method. Most of those were relaxed by a learned potential and then loosely by DFT, which in a few left the potential's cell as it was.", "In our tests the cohesive energies of 22 transition metals missed by 0.4 eV per atom on average, and a compound carries its elements' errors in proportion.", "The formation energy is relative to bcc Rb, solid Hg, fcc Ir and F₂ molecules.", "Our list of phases has no other structure of this formula, so none was compared.", "In our tests on compounds of Rh, Ir, Pd, Pt or Au with oxygen or a halogen, the gap in r²SCAN was typically 30 to 50% narrower than HSE06's, which may itself be too wide.", "With spin–orbit coupling a gap in r²SCAN is usually too narrow, so it needn't be nearer the real one than the gap without."], "values": {"formation_energy_eV_per_atom": -1.935, "energy_above_hull_meV_per_atom": 52, "cohesive_energy_eV_per_atom": 3.45, "band_gap_eV": 1.11, "gap_is_direct": false, "least_direct_gap_eV": 1.18, "density_g_per_cm3": 5.7, "volume_Å3_per_atom": 19.18, "magnetic_order": "none", "formation_energy_with_spin_orbit_eV_per_atom": -1.94, "band_gap_with_spin_orbit_eV": 0.73, "least_direct_gap_with_spin_orbit_eV": 0.89, "dimensions_of_bonding": 3, "is_polar": false, "nearest_neighbours_Å": {"Ir–F": 1.99, "Hg–F": 2.36, "Rb–F": 2.8}, "neighbours": {"Rb": "6 F at 2.80 Å [RbF₆ octahedron, angles 85 to 102°]", "Hg": "6 F at 2.36 Å", "Ir": "6 F at 1.99 Å [IrF₆ octahedron, angles 83 to 95°]", "F": "1 Ir at 1.99 Å, 1 Hg at 2.36 Å (Ir–F–Hg 104°) and 1 Rb at 2.80 Å"}, "shortest_distances_of_other_pairs_Å": {"Hg–Ir": 3.45}, "lowest_mixture_of_other_formulas": [{"formula": "RbIrF5", "space_group": "P2_12_12_1", "share_of_atoms": 0.389, "formation_energy_eV_per_atom": -2.162, "structure_is_by_analogy": true}, {"formula": "HgF2", "space_group": "Fm-3m", "share_of_atoms": 0.333, "formation_energy_eV_per_atom": -1.614, "structure_is_from": "the Materials Project"}, {"formula": "Rb2IrF6", "space_group": "P-3m1", "share_of_atoms": 0.25, "formation_energy_eV_per_atom": -2.434, "structure_is_from": "the Materials Project"}, {"formula": "Ir", "share_of_atoms": 0.028}], "energy_above_that_mixture_meV_per_atom": 52}, "structure": {"cell": {"a": 5.971, "c": 5.59}, "sites": [["Rb", "1a", 0, 0, 0], ["Hg", "1d", "1/3", "2/3", 0.5], ["Ir", "1f", "2/3", "1/3", 0.5], ["F", "6l", 0.386, 0.0447, 0.6865]], "relaxed_in": "r²SCAN", "before_relaxation": {"source": "a calculated one from the Alexandria database", "space_group": "P312", "cell": {"a": 6.169, "c": 5.426}, "sites": [["Rb", "1a", 0, 0, 0], ["Hg", "1d", "1/3", "2/3", 0.5], ["Ir", "1f", "2/3", "1/3", 0.5], ["F", "6l", 0.3936, 0.0542, 0.6928]]}}, "notes_on_the_results": {"notes": ["Through its 6 F, Hg shares edges with 3 Ir. Through its 6 F, Ir shares edges with 3 Hg. That count leaves out Rb.", "No moments survive from a start with parallel spins.", "The band gap is indirect, from L to Γ. The least direct gap lies at Γ."]}, "run_times": {"relaxation_and_ground_state": ["The learned potential PET-MAD, first guess at the structure, which DFT may not use (9 atoms): 13 s on 4 vCPUs (AMD EPYC).", "r²SCAN single point, 2 runs (9 atoms, 4×4×4 k-mesh): 7 s (spin-polarised) and 10 s on 4 vCPUs.", "r²SCAN relaxation (9 atoms, 4×4×4 k-mesh, 8 steps): 25 s on 4 vCPUs (Intel Xeon).", "r²SCAN relaxation (9 atoms, 7×7×7 k-mesh, 2 steps): 11 s on 16 vCPUs (AMD EPYC).", "r²SCAN single point with band energies, 2 runs (9 atoms, 4×4×4 k-mesh): 11 s (bands at 21 k-points) and 23 s (bands at 67 k-points) on 4 vCPUs (Intel Xeon).", "r²SCAN+SOC single point with band energies (9 atoms, 4×4×4 k-mesh, bands at 10 k-points): 25 s on 4 vCPUs (Intel Xeon).", "r²SCAN+SOC single point with band energies (9 atoms, 4×4×4 k-mesh, with a search for the band edges over many further k-points): 6 s on 16 vCPUs (Intel Xeon).", "Together these used 12 vCPU-minutes."]}}